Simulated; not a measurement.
{"formula": "Rb2NaGdF6", "space_group": "Fm-3m", "property": "Mössbauer parameters", "of": {"nucleus": "155Gd"}, "method": {"name": "r²SCAN", "program": "dft", "known_error": "In our tests its isomer shifts missed 17 measured ones by 0.02 mm/s on average, of a range of 0.7."}, "notes": ["The parameters are for atoms at rest. Velocities are for the γ ray of 86.5 keV.", "The isomer shift is against a source in SmPd₃, from the density at the nucleus by a straight line that is fitted to the measured shifts of 17 sites. Thirteen of those sites are in closely related silicides, and none is in an oxide.", "The remaining notes are on the crystal's structure and ground state.", "The gap of a halide in r²SCAN is typically 25 to 35% too narrow, by our tests.", "r²SCAN can choose the wrong magnetic order, or give one to a crystal that really has none."], "caution": "The crystal's structure or ground state is in some doubt; see the notes after the results.", "structure": {"cell": {"a": 8.906}, "sites": [["Rb", "8c", 0.25, 0.25, 0.25], ["Na", "4a", 0, 0, 0], ["Gd", "4b", 0.5, 0.5, 0.5], ["F", "24e", 0.2527, 0, 0]], "relaxed_in": "r²SCAN", "starting_structure": "a calculated one from the Open Quantum Materials Database"}, "values": {"sites": {"Gd": {"isomer_shift_mm_per_s": 0.52, "quadrupole_coupling_mm_per_s": 0}}}, "ground_state": {"method": "r²SCAN", "program": "dft", "energy_above_hull_meV_per_atom": 23, "magnetic_order": "ferromagnetic", "kind_of_order_is_decided_in_this_method": false}, "notes_on_the_results": {"notes": ["No hyperfine field is given, since in our tests at Eu and Gd its contact part was 3 to 8 times the whole measured field.", "The remaining notes are on the crystal's structure and ground state.", "The magnetic order is undecided, since the lowest states are too close to rank with confidence."]}, "run_times": {"this_property": ["r²SCAN single point with electric field gradients (10 atoms, 8×8×8 k-mesh, spin-polarised): 46 s on 4 vCPUs (Intel Xeon)."]}}